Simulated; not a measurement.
{"step": "CF* → C* + F*", "face": "Mo(110)", "about": "Part of a network of reactions for the thermal atomic layer deposition of Mo on itself. The slab was cut from the crystal at rev-vdW-DF2's lattice (a = 3.149 Å), and is 6.7 Å thick, with its lowest 50% of atoms held. In rev-vdW-DF2's tests of this slab with Cl, CO and an adatom, a finer k-mesh than the energies' moved an energy of adsorption by up to 0.03 eV (1.5%), a wider cell (where the site was the same) by 0.02 eV (0.8%), and more held layers by 0.02 eV (0.9%), where the percentages are of those energies' mean size. ", "method": "Plane-wave PAW DFT in our DFT code. rev-vdW-DF2 made the structures and vibrations, from starts that learned potentials proposed, and r²SCAN+rVV10, optB88-vdW and RPBE are single points on those structures. optB88-vdW is close kin to rev-vdW-DF2, so their agreement shows little, and RPBE has no dispersion, so it binds large fragments too weakly. A star marks what is adsorbed. Each fragment is alone in its cell on a clean face, where a film that grows is crowded and rough. Energies are electronic, with no zero-point energy unless they say so. The slab is Mo64, with its lowest 32 atoms held, in a cell of 1.12 nm² by 22.5 Å, with a dipole correction. Its k-mesh is 2×2 shifted for structures and 3×3 for energies, which are extrapolated from a Gaussian smearing of 0.2 eV. Each energy had a search for lower electronic states. rev-vdW-DF2's also tested for a magnet, and the other methods have spin only where it found one. Wavenumbers are with the slab held still, so by the reduced mass the stretch of a bond to one of its atoms is too low, by up to about half where that atom is much the lighter. Reactants and products are each at their lowest found, and apart, from runs that aren't among those timed here. Atoms count as bonded within 1.22 times the sum of their covalent radii plus 0.1 Å, and hollows of different stacking aren't told apart.", "search": "The learned potential PET-MAD began 18 scans and 40 guesses with the bonds half made, and refined the lowest, which it also tried at 24 other places. Another learned potential climbed from 32 copies of the lowest tops. DFT tried 2 of the lowest paths, and a lower one may exist. Moves between sites and conformers are taken to be faster than the step. One calculator jumped between all these structures, which is the likely cause of any warning on its trajectory's energy.", "known_errors": ["Against 15 barriers of small molecules on Ru, Rh, Ir and NiAl, derived from measurements (three are those of functionals that match molecular beams, one of them RPBE), the mean absolute error was 0.41 eV (46% of the mean size) in rev-vdW-DF2, 0.50 (55%) in r²SCAN+rVV10, 0.35 (39%) in optB88-vdW and 0.16 (18%) in RPBE. On average rev-vdW-DF2 put the 7 from the gas 0.56 eV (77%) too low, the 5 splittings on the surface 0.29 eV (31%) too low and the 3 recombinations 0.28 eV (22%) too high. In rev-vdW-DF2, 29 differences between them of over 0.2 eV (0.87 on average) were 58% off, and 86% had the right sign. So rev-vdW-DF2 missed our pass mark (0.2 eV and 25%, with differences under 50% off and 85% right in sign). RPBE met it. Trends between faces are barely tested. No measured case had a halogen, a precursor or a large ligand, or was on Mo or a silicide.", "A random 162 steps were searched again on PET-MAD alone, about three times as hard and from another seed. In rev-vdW-DF2 its top was over 0.1 eV lower (about 14% of a typical barrier) in 24, and that much higher in 11. Only 10 of the lower ones were converged saddles that lead to the products, and those were at most 0.5 eV lower.", "As a test of the program alone, VASP made r²SCAN+rVV10 single points on the same structures for 1099 steps of smaller fragments without spin. Its barriers differed from our DFT code's by a mean 0.004 eV (0.6% of their mean size), and by at most 0.03."], "outcome": "The top is a saddle that was converged on DFT's forces, with a negative curvature along its mode. DFT relaxations from its two sides gave the structures before and after it. Those could stop at 0.05 eV/Å, so either may be a shelf and no true minimum.", "top_above_the_reactants_eV": {"rev-vdW-DF2": 0.64, "r²SCAN+rVV10": 0.71, "optB88-vdW": 0.62, "RPBE": 0.76, "range": "0.14 eV, 21% of their mean size (0.09 eV without RPBE)"}, "reaction_energy_eV": {"rev-vdW-DF2": -1.49, "r²SCAN+rVV10": -1.68, "optB88-vdW": -1.52, "RPBE": -1.19, "range": "0.49 eV, 33% of their mean size (0.19 eV without RPBE)", "signs": "agree"}, "rates": {"about": "By transition-state theory, at kT/h over the highest in free energy of the top and the two sides, with no tunnelling, diffusion or count of equivalent paths. Where two fragments meet, a constant is per site, and is to be multiplied by both coverages. The adsorbate's atoms vibrate harmonically on a rigid slab, with imaginary modes and those under 50 cm⁻¹ raised to that, which understates the entropy of what is loosely bound.", "°C": [200, 300, 400], "forward": {"rev-vdW-DF2_zero_point_change_to_the_top_eV": -0.04, "rev-vdW-DF2_prefactor_over_the_top_at_300_°C_per_s": "5.8e+12", "log10_rate_constant_per_s": {"rev-vdW-DF2": [6.4, 7.5, 8.3], "r²SCAN+rVV10": [5.6, 6.9, 7.8], "optB88-vdW": [6.5, 7.7, 8.4], "RPBE": [5.1, 6.4, 7.4], "range": [1.4, 1.3, 1.0], "range_without_RPBE": [0.9, 0.8, 0.6]}}, "backward": {"rev-vdW-DF2_zero_point_change_to_the_top_eV": -0.03, "rev-vdW-DF2_prefactor_over_the_top_at_300_°C_per_s": "7.9e+12", "log10_rate_constant_per_s": {"rev-vdW-DF2": [-9.5, -5.5, -2.8], "r²SCAN+rVV10": [-12.2, -7.8, -4.7], "optB88-vdW": [-9.6, -5.7, -2.9], "RPBE": [-7.6, -4.0, -1.5], "range": [4.6, 3.8, 3.2], "range_without_RPBE": [2.7, 2.3, 1.9]}}}, "in_rev-vdW-DF2": {"apart": {"CF*": "C to 4 Mo", "C*": "C to 5 Mo", "F*": "F to 3 Mo"}, "along_the_path": {"before": {"eV_against_the_top_on_the_structures_mesh": -0.62, "parting_C1–F2_Å": 1.37, "bonded": "C to 4 Mo"}, "top": {"eV_against_the_top_on_the_structures_mesh": 0.0, "parting_C1–F2_Å": 1.71, "bonded": "C to 4 Mo; F to 1 Mo"}, "after": {"eV_against_the_top_on_the_structures_mesh": -2.01, "parting_C1–F2_Å": 3.29, "bonded": "C to 5 Mo; F to 1 Mo"}}, "at_the_top": {"bonds_to_the_slab_Å": {"C1–Mo(s)": [2.0, 2.04, 2.24, 2.24], "F2–Mo(s)": [2.32]}, "own_bonds_Å": {"C1–F2": 1.71}, "bader_charge_e": -1.38, "bader_charges_e": {"C1": -0.81, "F2": -0.57}, "work_function_eV": {"clean": 4.84, "with_it": 5.15}, "d_band_centre_of_the_bonded_atoms_when_clean_eV": -0.21, "largest_move_of_a_slab_atom_Å": 0.33, "wavenumbers_cm-1": "288i 98 262 326 403 699", "structure_Å": "C1 0.00 0.00 0.82; F2 0.56 0.79 2.23; Mo(s) 1.68 -1.23 0.01; Mo(s) 1.07 1.52 0.08; Mo(s) -1.10 -1.55 0.08; Mo(s) -1.72 1.18 0.01"}}, "run_times": ["a search for a fragment's poses with the learned potential PET-MAD (66 atoms): 65 s on 16 vCPUs (AMD EPYC).", "a search for a step's saddles with the learned potential PET-MAD (66 atoms): 570 s on 16 vCPUs (AMD EPYC).", "rev-vdW-DF2 search for a saddle and its ends in our DFT code, with the learned potential PET-MAD choosing the steps (66 atoms): 770 s on 16 vCPUs (AMD EPYC).", "rev-vdW-DF2 relaxation of a slab in our DFT code (64 atoms): 29 s on 16 vCPUs (AMD EPYC).", "rev-vdW-DF2 single point on a slab in our DFT code, with a search for lower electronic states, 3 runs (64 to 66 atoms): 19 to 355 s each on 16 vCPUs (AMD EPYC).", "r²SCAN+rVV10 single point on a slab in our DFT code, with a search for lower electronic states, 2 runs (64 to 66 atoms): 123 to 192 s each on 16 vCPUs (AMD EPYC).", "optB88-vdW single point on a slab in our DFT code, with a search for lower electronic states, 2 runs (64 to 66 atoms): 37 to 57 s each on 16 vCPUs (AMD EPYC).", "RPBE single point on a slab in our DFT code, with a search for lower electronic states, 2 runs (64 to 66 atoms): 32 to 46 s each on 16 vCPUs (AMD EPYC).", "searches for saddles and their ends with a learned potential, and not DFT (66 atoms): 14 s on one shared H100.", "rev-vdW-DF2 force constants of an adsorbate by finite differences in our DFT code (66 atoms): 204 s on 16 vCPUs (AMD EPYC)."]}